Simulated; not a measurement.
{"step": "SiHCl3* → SiCl3* + H*", "covered_by": "CH3*, 6 in the cell, or 4.8 a nm²", "face": "tetragonal WSi₂(112)", "about": "Part of a network of reactions for the thermal atomic layer deposition of WSi2 on itself. The slab was cut from the crystal at rev-vdW-DF2's lattice (a = 3.226, c = 7.858 Å), and is 8.4 Å thick, with its lowest 57% of atoms held and Si outermost. In rev-vdW-DF2 it had the lowest surface energy of 19 endings of 9 low-index faces that aren't polar, each in its smallest cell, at chemical potentials midway between those of the film's equilibria with its two neighbouring solids. In rev-vdW-DF2's tests of this slab with Cl, CO and an adatom, a finer k-mesh than the energies' moved an energy of adsorption by up to 0.005 eV (0.3%), a wider cell (where the site was the same) by 0.04 eV (2.4%), and more held layers by 0.09 eV (5.5%), where the percentages are of those energies' mean size. Its outer atoms shift off their symmetric places, in patterns that lie within 0.02 eV a cell of one another. The film is taken to be this form of the crystal, though it may grow in another, or be amorphous.", "method": "Plane-wave PAW DFT in our DFT code. rev-vdW-DF2 made the structures and vibrations, from starts that learned potentials proposed, and r²SCAN+rVV10, optB88-vdW and RPBE are single points on those structures. optB88-vdW is close kin to rev-vdW-DF2, so their agreement shows little. RPBE has no dispersion, so it binds large fragments too weakly, to the slab and to each other. A star marks what is adsorbed. Energies are electronic, with no zero-point energy unless they say so. PET-MAD ran with D3 dispersion. The slab is W24Si60, with its lowest 48 atoms held, in a cell of 1.24 nm² by 27.5 Å, with a dipole correction. Its k-mesh is 2×2 shifted for structures and 3×3 for energies, which are extrapolated from a Gaussian smearing of 0.2 eV. Each energy had a search for lower electronic states. rev-vdW-DF2's also tested for a magnet, and the other methods have spin only where it found one. In a bond or a structure the slab's atoms are marked (s) and the layer's (l), and z is from the slab's highest atom under the layer alone. Atoms count as bonded within 1.22 times the sum of their covalent radii plus 0.1 Å, and hollows of different stacking aren't told apart. Wavenumbers are with the slab held still, so by the reduced mass the stretch of a bond to one of its atoms is too low, by up to about half where that atom is much the lighter. The layer is held still too, so the stretch of a heavy atom's bond to one of its light atoms can be several times too low. The layer's copies are spectators, and whatever the equation names is added to them. Every structure has that same count, which stay whole on the slab but are arranged anew, and its energy is taken against the layer alone, as its own search arranged it, which needn't be the lowest way. What is added can squeeze the spectators into the rest of a small cell, which can cost more than on a wide face at this coverage. Only a metal atom that is added, bare or in a complex, may bond to spectators, and not if one of its ligands is their like. Any other bond to one counts as another species, and so as another step. Whether such a layer would form, or last at a process's temperature, isn't tested here. Each reactant and product is at its lowest found, in a cell of its own with the whole layer. But SiHCl3* was sought by landing the free molecule, so a lower form may lie behind a barrier. A path may pass through such a form, and the values still count from the given one.", "the_layer_alone_in_rev-vdW-DF2": {"copies_by_their_bonds": {"C to 1 Si": 6}}, "search": "The learned potential PET-MAD began 18 scans and 40 guesses with the bonds half made, tried tops in 112 further arrangements of the spectators, and refined the lowest. DFT tried 3 of its lowest paths, and a lower one may exist. Moves between sites, of the spectators too, are taken to be faster than the step.", "known_errors": ["Against 15 barriers of small molecules on Ru, Rh, Ir and NiAl, derived from measurements (three are those of functionals that match molecular beams, one of them RPBE), the mean absolute error was 0.41 eV (46% of the mean size) in rev-vdW-DF2, 0.50 (55%) in r²SCAN+rVV10, 0.35 (39%) in optB88-vdW and 0.16 (18%) in RPBE. On average rev-vdW-DF2 put the 7 from the gas 0.56 eV (77%) too low, the 5 splittings on the surface 0.29 eV (31%) too low and the 3 recombinations 0.28 eV (22%) too high. In rev-vdW-DF2, 29 differences between them of over 0.2 eV (0.87 on average) were 58% off, and 86% had the right sign. So rev-vdW-DF2 missed our pass mark (0.2 eV and 25%, with differences under 50% off and 85% right in sign). RPBE met it. Trends between faces are barely tested. No measured case had a halogen, a precursor or a large ligand, or was on Mo or a silicide.", "That check is of clean faces. Among spectators only two values were checked, water's binding among O on Ru and CO's barrier to burning among O on Rh (with 0.44 of a layer, against the measured 0.5), and the mean absolute error was 0.18 eV (20% of the mean size) in rev-vdW-DF2, 0.33 (37%) in r²SCAN+rVV10, 0.18 (21%) in optB88-vdW and 0.27 (30%) in RPBE. These are too few for a pass.", "A lower arrangement may exist. A fragment that is no step's reactant has seldom had such a start.", "Of 161 random states and tops on covered faces, a search twice as long from another seed found one lower by over 0.1 eV for 29 (18%), by 1.12 eV at most, and only a higher one for 25. It found one for 1 of the 2 that had none.", "In 14 random cases with no spin in the narrower cells, VASP's r²SCAN+rVV10 gave the saddles' heights over their two ends within 0.008 eV of this program's on average (1.0% of their mean size), and 0.04 eV at worst."], "outcome": "The top is a saddle that was converged on DFT's forces, with a negative curvature along its mode. DFT relaxations from its two sides gave the structures before and after it. Those could stop at 0.05 eV/Å, so either may be a shelf and no true minimum.", "top_above_the_reactants_eV": {"covered": {"rev-vdW-DF2": 1.53, "r²SCAN+rVV10": 1.66, "optB88-vdW": 1.52, "RPBE": 2.4, "range": "0.88 eV, 50% of their mean size (0.14 eV without RPBE)"}, "clean": {"rev-vdW-DF2": 0.46, "r²SCAN+rVV10": 0.52, "optB88-vdW": 0.51, "RPBE": 0.64}}, "top_above_the_free_molecule_eV": {"covered": {"rev-vdW-DF2": 1.26, "r²SCAN+rVV10": 1.36, "optB88-vdW": 1.14, "RPBE": 2.59, "range": "1.45 eV, 91% of their mean size (0.22 eV without RPBE)", "signs": "agree"}, "clean": {"rev-vdW-DF2": 0.06, "r²SCAN+rVV10": 0.11, "optB88-vdW": 0.01, "RPBE": 0.86}}, "rise_of_the_top_from_the_clean_face_eV": {"rev-vdW-DF2": 1.21, "r²SCAN+rVV10": 1.25, "optB88-vdW": 1.13, "RPBE": 1.72, "range": "0.59 eV, 44% of their mean size (0.12 eV without RPBE)", "signs": "agree"}, "rates": {"about": "By transition-state theory, at kT/h over the highest in free energy of the top and the two sides, with no tunnelling, diffusion or count of equivalent paths. Where two fragments meet, a constant is per site, and is to be multiplied by both coverages. The adsorbate's atoms vibrate harmonically on a rigid slab, with imaginary modes and those under 50 cm⁻¹ raised to that, which understates the entropy of what is loosely bound. They leave out the layer's own vibrations and the entropy of its arrangements. The products apart have no energy here, so no rise to them is counted.", "°C": [200, 300, 400], "forward": {"rev-vdW-DF2_zero_point_change_to_the_top_eV": -0.09, "rev-vdW-DF2_prefactor_over_the_top_at_300_°C_per_s": "9.7e+11", "log10_rate_constant_per_s": {"rev-vdW-DF2": [-3.4, -0.7, 1.2], "r²SCAN+rVV10": [-4.7, -1.8, 0.3], "optB88-vdW": [-3.3, -0.6, 1.3], "RPBE": [-12.6, -8.3, -5.3], "range": [9.3, 7.7, 6.6], "range_without_RPBE": [1.4, 1.2, 1.0]}}, "from_the_gas": {"about": "Of an ideal gas that is trapped at every collision, and then either leaves or takes this step, on 15 sites a nm². It assumes a free way to where the path begins, which may be a ready hole in the layer, so the real chance may be orders of magnitude lower.", "collisions_per_site_and_s_at_10_Pa": [6900.0, 6300.0, 5800.0], "log10_chance_per_collision_if_the_way_in_is_free": {"rev-vdW-DF2": [-17.1, -14.7, -12.9], "r²SCAN+rVV10": [-18.1, -15.5, -13.6], "optB88-vdW": [-15.8, -13.6, -12.0], "RPBE": [-31.2, -26.3, -22.9], "range": [15.4, 12.7, 10.9], "range_without_RPBE": [2.3, 1.9, 1.6]}}}, "in_rev-vdW-DF2": {"apart": {"SiHCl3*": "it lies clear of the slab", "H*": "H to 1 W"}, "along_the_path": {"before": {"eV_against_the_top_on_the_structures_mesh": -0.63, "parting_Si2–H3_Å": 1.48, "bonded": "no bond to the slab"}, "top": {"eV_against_the_top_on_the_structures_mesh": 0.0, "parting_Si2–H3_Å": 1.62, "bonded": "Si to 1 Si; H to 1 Si"}, "after": {"eV_against_the_top_on_the_structures_mesh": -1.56, "parting_Si2–H3_Å": 3.01, "bonded": "Si to 1 Si; H to 1 W"}}, "at_the_top": {"bonds_to_the_slab_Å": {"Si2–Si(s)": [2.67], "H3–Si(s)": [1.87]}, "own_bonds_Å": {"Cl1–Si2": 2.07, "Si2–H3": 1.62, "Si2–Cl4": 2.09, "Si2–Cl5": 2.07}, "bader_charge_e": -0.31, "bader_charges_e": {"Cl1": -0.72, "Si2": 2.44, "H3": -0.58, "Cl4": -0.72, "Cl5": -0.73}, "work_function_eV": {"the_layer_alone": 4.12, "with_it": 4.54}, "wavenumbers_cm-1": "189i 25 44 63 71 90 145 166 181 354 499 536 591 894 1077", "to_the_nearest_spectators_Å": ["Cl4–H(l) 2.71", "Cl5–H(l) 2.74", "Cl4–H(l) 2.83"], "structure_Å": "Cl1 0.00 0.00 3.61; Si2 -1.11 1.31 2.46; H3 -1.27 0.34 1.17; Cl4 -0.42 3.21 2.97; Cl5 -3.07 1.31 3.11; Si(s) -0.72 1.52 -0.18; H(l) 2.06 4.14 2.43; H(l) -5.56 0.85 2.06; H(l) -2.91 4.39 2.33"}}, "notes": ["The two faces' tops are bound in unlike ways, so their difference includes a change of path.", "In RPBE the reactant lies above the free molecule at this structure, so barriers and rates from that state mean little there."], "run_times": ["a search for a fragment's layers with the learned potential PET-MAD (156 atoms): 7,983 s on 16 vCPUs (AMD EPYC).", "anneals by molecular dynamics, and relaxations with a learned potential, and not DFT (108 atoms): 103 s on one shared H100.", "relaxations with a learned potential, and not DFT (108 atoms): 1 s on one shared H100.", "rev-vdW-DF2 relaxation of a slab in our DFT code, 2 runs (108 atoms): 118 to 119 s each on 16 vCPUs (AMD EPYC, Intel Xeon).", "rev-vdW-DF2 single point on a slab in our DFT code, with a search for lower electronic states, 4 runs (108 to 113 atoms): 53 to 566 s each on 16 vCPUs (AMD EPYC, Intel Xeon).", "a search for a fragment's poses with the learned potential PET-MAD (89 atoms): 519 s on 16 vCPUs (AMD EPYC).", "a search for a step's saddles with the learned potential PET-MAD, 2 runs (89 to 113 atoms): 657 to 3,865 s each on 16 vCPUs (AMD EPYC, Intel Xeon).", "a search for a fragment's poses among spectators with the learned potential PET-MAD (113 atoms): 472 s on 16 vCPUs (AMD EPYC).", "rev-vdW-DF2 search for a saddle and its ends in our DFT code, with the learned potential PET-MAD choosing the steps (113 atoms): 1,367 s on 16 vCPUs (AMD EPYC).", "r²SCAN+rVV10 single point on a slab in our DFT code, with a search for lower electronic states, 2 runs (108 to 113 atoms): 257 to 286 s each on 16 vCPUs (Intel Xeon).", "optB88-vdW single point on a slab in our DFT code, with a search for lower electronic states, 2 runs (108 to 113 atoms): 39 to 80 s each on 16 vCPUs (AMD EPYC, Intel Xeon).", "RPBE single point on a slab in our DFT code, with a search for lower electronic states, 2 runs (108 to 113 atoms): 44 to 136 s each on 16 vCPUs (Intel Xeon).", "rev-vdW-DF2 force constants of an adsorbate by finite differences in our DFT code (113 atoms): 576 s on 16 vCPUs (Intel Xeon)."]}